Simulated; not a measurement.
{"formula": "K2Cu2HfSe4", "space_group": "C2/m", "property": "orbital make-up of the electronic states", "method": {"name": "r²SCAN, with Löwdin's projections of the states", "program": "our DFT code", "known_error": "In our tests on 61 crystals, our DFT code and VASP agreed within 0.05 eV on a centre and 1 point on a share nine times in ten, but another choice of orbitals often changes a share by 10 to 60% of itself, and typically moves a centre by 0.1 eV, or by 0.3 for an early metal's d and 0.7 for a metal's p."}, "notes": ["Our DFT code projects the states on free atoms' orbitals, made orthogonal by Löwdin's method, and our own script averages over energy, so counts and shares are approximate.", "A shell's centre is the mean energy of the middle 80% of its filled states, over all its element's atoms, and its marks are the means around their 10% and 90% points. Its count includes its share of the bonds, so a formally empty shell has one too.", "Energies are from the valence-band top, and states are counted down to −12 eV, or −17 for K 3p, Hf 5d and Se 4p. A shell may have gaps between its marks, so its centre is a mean and needn't be a level. Weight in a distant band can pull a mark far out, and the centre too.", "The shares of the highest filled and the lowest empty state are means over any states that are degenerate with them. Those within 0.3 eV can differ, since a flatter band nearby can outweigh that state.", "The rest of the states lies in shells that aren't named, such as most elements' outer s, or in no orbital, as between the atoms. Most metals' empty p shells aren't projected on, so their neighbours' counts and shares take in part of that weight.", "These states are calculated without spin–orbit coupling, which would split Hf 5d and Se 4p.", "The remaining notes are on the crystal's structure and ground state.", "r²SCAN puts Cu's and Ag's filled d levels too high, so such a compound's gap is typically 0.6 to 1.1 eV too narrow, and can close."], "values": {"filled_shells": {"K 3p": {"electrons_per_atom": 6.0, "centre_eV": -14.97, "lower_mark_eV": -15.2, "upper_mark_eV": -14.6}, "Cu 3d": {"electrons_per_atom": 9.8, "centre_eV": -2.39, "lower_mark_eV": -4.0, "upper_mark_eV": -1.2}, "Hf 5d": {"electrons_per_atom": 2.7, "centre_eV": null, "lower_mark_eV": null, "upper_mark_eV": -1.6}, "Se 4p": {"electrons_per_atom": 4.9, "centre_eV": -3.68, "lower_mark_eV": -5.5, "upper_mark_eV": -1.2}}, "shares_within_0.3_eV_of_the_valence_band_top_percent": {"Se 4p": 56, "Cu 3d": 39, "Hf 5d": 3, "the rest": 2}, "shares_within_0.3_eV_of_the_conduction_band_bottom_percent": {"Hf 5d": 76, "Se 4p": 10, "Cu 3d": 3, "the rest": 11}, "shares_of_the_highest_filled_state_percent": {"Se 4p": 62, "Cu 3d": 37, "the rest": 1}, "shares_of_the_lowest_empty_state_percent": {"Hf 5d": 81, "Se 4p": 6, "Cu 3d": 1, "the rest": 12}}, "structure": {"cell": {"a": 14.486, "b": 3.936, "c": 7.763, "beta": 109.32}, "sites": [["K", "4i", 0.136, 0, 0.5659], ["Cu", "4i", 0.3156, 0, 0.0124], ["Hf", "2a", 0, 0, 0], ["Se", "4i", 0.1942, 0, 0.1828], ["Se", "4i", 0.4823, 0, 0.228]], "relaxed_in": "r²SCAN", "starting_structure": "a calculated one from the Alexandria database"}, "ground_state": {"method": "r²SCAN", "program": "our DFT code", "energy_above_hull_meV_per_atom": 1, "magnetic_order": "none"}, "notes_on_the_results": {"notes": ["Part of Hf 5d lies far down, among the s bands, which pull its lower mark down to −11.1 eV, and can pull its centre too, which comes out at −4.32 eV, so neither is given as a value.", "The highest energy at which K 3p holds most of the states is −14.82 eV, and the next band begins 0.20 eV above that."]}, "run_times": {"this_property": ["Our DFT code, r²SCAN single point with density of states (9 atoms, 256 k-points, 1,800-point k-mesh for the density of states): 55 s on 16 vCPUs (Intel Xeon)."]}}